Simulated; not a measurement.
{"fragment": "SiH4", "formula": "SiH4", "covered_by": "Cl*, 10 in the cell, or 8.5 a nm²", "face": "CoSi(100)", "about": "Part of a network of reactions for the thermal atomic layer deposition of CoSi on itself. The slab was cut from the crystal at rev-vdW-DF2's lattice (a = 4.419 Å), and is 7.5 Å thick, with its lowest 50% of atoms held and Co and Si outermost. In rev-vdW-DF2 it had the lowest surface energy, by only 1 to 3%, of 29 endings of 6 low-index faces that aren't polar, each in its smallest cell, at chemical potentials midway between those of the film's equilibria with its two neighbouring solids. In rev-vdW-DF2's tests of this slab with Cl, CO and an adatom, a finer k-mesh than the energies' moved an energy of adsorption by up to 0.008 eV (0.5%), a wider cell (where the site was the same) by 0.005 eV (0.3%), and more held layers by 0.01 eV (0.7%), where the percentages are of those energies' mean size. The clean slab has no moment in rev-vdW-DF2, but r²SCAN+rVV10 has a magnetic state that is 20 meV an atom lower, which isn't used.", "method": "Plane-wave PAW DFT in our DFT code. rev-vdW-DF2 made the structures and vibrations, from starts that learned potentials proposed, and r²SCAN+rVV10, optB88-vdW and RPBE are single points on those structures. optB88-vdW is close kin to rev-vdW-DF2, so their agreement shows little. RPBE has no dispersion, so it binds large fragments too weakly, to the slab and to each other. A star marks what is adsorbed. Energies are electronic, with no zero-point energy unless they say so. PET-MAD ran with D3 dispersion. The slab is Co48Si48, with its lowest 48 atoms held, in a cell of 1.17 nm² by 27.5 Å, with a dipole correction. Its k-mesh is 2×2 shifted for structures and 3×3 for energies, which are extrapolated from a Gaussian smearing of 0.2 eV. Each energy had a search for lower electronic states. rev-vdW-DF2's also tested for a magnet, and the other methods have spin only where it found one. In a bond or a structure the slab's atoms are marked (s) and the layer's (l), and z is from the slab's highest atom under the layer alone. Atoms count as bonded within 1.22 times the sum of their covalent radii plus 0.1 Å, and hollows of different stacking aren't told apart. Wavenumbers are with the slab held still, so by the reduced mass the stretch of a bond to one of its atoms is too low, by up to about half where that atom is much the lighter. The layer is held still too, so the stretch of a heavy atom's bond to one of its light atoms can be several times too low. The layer's copies are spectators, and whatever the equation names is added to them. Every structure has that same count, which stay whole on the slab but are arranged anew, and its energy is taken against the layer alone, as its own search arranged it, which needn't be the lowest way. What is added can squeeze the spectators into the rest of a small cell, which can cost more than on a wide face at this coverage. Only a metal atom that is added, bare or in a complex, may bond to spectators, and not if one of its ligands is their like. Any other bond to one counts as another species, and so as another step. Whether such a layer would form, or last at a process's temperature, isn't tested here.", "the_layer_alone_in_rev-vdW-DF2": {"copies_by_their_bonds": {"Cl to 1 Co and 1 Si": 8, "Cl to 1 Si": 2}, "it_rebuilds_the_face": "It moves atoms of the slab by up to about 1.1 Å."}, "known_errors": ["Against 9 binding energies of H, O and small molecules on Ru, Rh and Ir, derived from measurements, the mean absolute error was 0.33 eV (29% of the mean size) in rev-vdW-DF2, 0.49 (43%) in r²SCAN+rVV10, 0.33 (29%) in optB88-vdW and 0.29 (25%) in RPBE. In rev-vdW-DF2, all of them were too strong. RPBE's error is mostly that of NH₃ and two alkanes, which it binds too weakly or not at all. In rev-vdW-DF2, 7 differences between them of over 0.2 eV (0.61 on average) were 25% off, and 100% had the right sign. So rev-vdW-DF2 missed our pass mark (0.2 eV and 25%, with differences under 50% off and 85% right in sign). Trends between faces are barely tested. No measured case had a halogen, a precursor or a large ligand, or was on Mo or a compound.", "That check is of clean faces. Among spectators only two values were checked, water's binding among O on Ru and CO's barrier to burning among O on Rh (with 0.44 of a layer, against the measured 0.5), and the mean absolute error was 0.18 eV (20% of the mean size) in rev-vdW-DF2, 0.33 (37%) in r²SCAN+rVV10, 0.18 (21%) in optB88-vdW and 0.27 (30%) in RPBE. These are too few for a pass.", "A lower arrangement may exist. A fragment that is no step's reactant has seldom had such a start.", "Of 161 random states and tops on covered faces, a search twice as long from another seed found one lower by over 0.1 eV for 29 (18%), by 1.12 eV at most, and only a higher one for 25. It found one for 1 of the 2 that had none.", "In 14 random cases with no spin in the narrower cells, VASP's r²SCAN+rVV10 gave the saddles' heights over their two ends within 0.008 eV of this program's on average (1.0% of their mean size), and 0.04 eV at worst."], "search": "The learned potential PET-MAD relaxed 56 starts, and then 32 changes to the lowest. The starts brought the free molecule down onto the layer or into a hole in it, or took its poses from the clean face, so a lower form may lie behind a barrier. Some were set aside, as it bonded to a spectator (2 starts); one of the slab's atoms left its site (1 start). Another learned potential relaxed the lowest again. DFT relaxed 5 of the proposed structures.", "reaction": "SiH4(g) → SiH4*", "its_energy_eV": {"covered": {"rev-vdW-DF2": -0.2, "r²SCAN+rVV10": -0.19, "optB88-vdW": -0.27, "RPBE": 0.1, "range": "0.37 eV, 195% of their mean size (0.08 eV without RPBE)", "signs": "differ, but only by RPBE's"}, "clean": {"rev-vdW-DF2": -1.07, "r²SCAN+rVV10": -1.32, "optB88-vdW": -0.95, "RPBE": -0.51}}, "rise_from_the_clean_face_eV": {"rev-vdW-DF2": 0.87, "r²SCAN+rVV10": 1.13, "optB88-vdW": 0.69, "RPBE": 0.62, "range": "0.51 eV, 62% of their mean size (0.44 eV without RPBE)", "signs": "agree"}, "entrance": {"about": "A rough estimate of what it costs to get through the layer. PET-MAD pressed the molecule through the layer onto the slab and lifted it off in several ways, and DFT relaxed only the highest point of the lowest one or two, with the height of its centre held and springs that keep its bonds from stretching far, which can raise it. A point whose layer then moved by over 0.8 Å is passed over, so the easiest way in may be lower. It lay 1.6 Å from the slab. That is no saddle, it includes any rearranging of the layer, and the factor has no entropy.", "above_the_free_molecule_eV": {"rev-vdW-DF2": 0.29, "r²SCAN+rVV10": 0.23, "optB88-vdW": 0.3, "RPBE": 1.33, "range": "1.10 eV, 205% of their mean size (0.07 eV without RPBE)", "signs": "agree"}, "°C": [200, 300, 400], "log10_Boltzmann_factor": {"rev-vdW-DF2": [-3.0, -2.5, -2.1], "r²SCAN+rVV10": [-2.4, -2.0, -1.7], "optB88-vdW": [-3.2, -2.6, -2.3], "RPBE": [-14.2, -11.7, -10.0], "range": [11.8, 9.7, 8.3], "range_without_RPBE": [0.8, 0.6, 0.6]}}, "in_rev-vdW-DF2": {"bonded": "it lies clear of the slab", "bonded_on_the_clean_face": "Si to 1 Co and 1 Si; H to 1 Co; H to 1 Si", "bonds_to_the_slab_Å": "none, and the nearest contact is 4.03 Å", "own_bonds_Å": {"Si1–H2": 1.49, "Si1–H3": 1.49, "Si1–H4": 1.49, "Si1–H5": 1.49}, "bader_charge_e": 0.01, "bader_charges_e": {"Si1": 2.62, "H2": -0.65, "H3": -0.66, "H4": -0.65, "H5": -0.65}, "work_function_eV": {"the_layer_alone": 5.66, "with_it": 5.65}, "wavenumbers_cm-1": "37 46 64 84 115 132 883 884 889 948 949 2169 2175 2180 2181", "to_the_nearest_spectators_Å": ["H4–Cl(l) 3.29", "H5–Cl(l) 3.45", "H4–Cl(l) 3.56"], "structure_Å": "Si1 0.00 0.00 4.13; H2 0.72 1.27 3.83; H3 0.20 -0.35 5.57; H4 0.54 -1.09 3.27; H5 -1.45 0.19 3.86; Cl(l) 0.25 -3.56 1.12; Cl(l) -3.40 1.59 1.38; Cl(l) 3.52 -1.72 1.44"}, "notes": ["SiH4* is bound differently on the clean face (Si to 1 Co and 1 Si; H to 1 Co; H to 1 Si), so the two faces' values are of unlike states."], "doubts": ["Some of these results are doubtful; see the notes after them."], "notes_on_the_results": {"doubts": ["SiH4*, with the layer, moves an atom of the slab by about 1.15 Å, so it doesn't simply lie on the face as that was cut.", "On PET-MAD 7 of 32 starts of SiH4* on the clean face broke up, so it may split as it lands. Its state is only the lowest that stayed whole."]}, "run_times": ["a search for a fragment's layers with the learned potential PET-MAD (114 atoms): 3,923 s on 16 vCPUs (AMD EPYC).", "anneals by molecular dynamics, and relaxations with a learned potential, and not DFT (106 atoms): 85 s on one shared H100.", "relaxations with a learned potential, and not DFT, 2 runs (106 to 111 atoms): 1 to 3 s each on one shared H100.", "rev-vdW-DF2 relaxation of a slab in our DFT code, 9 runs (106 to 111 atoms): 100 to 308 s each on 16 vCPUs (AMD EPYC).", "rev-vdW-DF2 single point on a slab in our DFT code, with a search for lower electronic states, 6 runs (106 to 111 atoms): 36 to 1,283 s each on 16 vCPUs (AMD EPYC).", "a search for a fragment's poses with the learned potential PET-MAD (101 atoms): 378 s on 16 vCPUs (AMD EPYC).", "a search for a fragment's poses among spectators with the learned potential PET-MAD (111 atoms): 963 s on 16 vCPUs (AMD EPYC).", "r²SCAN+rVV10 single point on a slab in our DFT code, with a search for lower electronic states, 4 runs (106 to 111 atoms): 188 to 275 s each on 16 vCPUs (AMD EPYC).", "optB88-vdW single point on a slab in our DFT code, with a search for lower electronic states, 4 runs (106 to 111 atoms): 56 to 95 s each on 16 vCPUs (AMD EPYC).", "RPBE single point on a slab in our DFT code, with a search for lower electronic states, 4 runs (106 to 111 atoms): 47 to 75 s each on 16 vCPUs (AMD EPYC).", "rev-vdW-DF2 force constants of an adsorbate by finite differences in our DFT code (111 atoms): 793 s on 16 vCPUs (AMD EPYC).", "rev-vdW-DF2 relaxation with a molecule's height held in our DFT code, with the learned potential PET-MAD choosing the steps, 2 runs (111 atoms): 122 to 129 s each on 16 vCPUs (AMD EPYC)."]}